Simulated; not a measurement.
{"formula": "Si2(CN2)N2", "space_group": "Aea2", "property": "point defect", "of": {"defect": "B on C's site"}, "method": {"name": "DD-RSH-CAM supercell at one k-point, with the atoms relaxed from where r²SCAN left them after a search in PBEsol, and corrected for its size, with r²SCAN's changes of energy in a larger supercell of 168 atoms", "program": "VASP 6.6.1, with our DFT code for the band gap and the permittivities, and pydefect 0.10.1 for the correction", "known_error": "Four deep acceptors' levels were 0.4 to 1.2 eV deeper than measured; those tests had no larger supercell and no relaxation in the hybrid. This method failed a later check on impurities of many sorts, though it would have passed without the cases in Ge. It missed 6 of 24 measured levels, and we allowed at most a fifth. With each missed one put at a band edge, it was off by 19% of the gap on average, and a guess of mid-gap by 28%. That leaves out 82 more, which it hadn't settled or hadn't been run for. Of the 17 in hosts other than Ge it missed 3, and was off by 14%, against that guess's 25%."}, "notes": ["Charges from +1 to −1 were calculated, in a supercell of 84 atoms whose images lie 10.9 Å apart. There, at one mean-value k-point, away from Γ, VASP relaxed ten defect structures with PBEsol, and then, with r²SCAN, the best at each charge that the defect held. A relaxation stops, often at its first step in the second functional, once it is predicted to gain under 4 meV more in the first or 8 meV in the second, and that gain is counted. One that runs out of steps may have up to 50 meV left. The size correction (after Kumagai and Oba) uses a static permittivity of 4.9 to 8.8 by axis.", "Each charge's spin was chosen at a k-point that splits degenerate levels, and in PBEsol unless another came close there, so a higher one may be the true one. Only the nearest neighbours are listed, so longer bonds may be left out.", "The remaining notes are on the crystal's structure and ground state.", "The gap in r²SCAN is typically 20 to 30% too narrow, by our tests."], "caution": "Some of these results are doubtful; see the notes after them.", "values": {"host_band_gap_eV": 7.46, "stable_charges": [1, 0, -1], "further_charges_may_be_stable": true, "transition_levels": [{"charges": "+1/0", "above_valence_band_eV": 0.69, "below_conduction_band_eV": 6.77}, {"charges": "0/-1", "above_valence_band_eV": 2.63, "below_conduction_band_eV": 4.83}], "capture_of_a_carrier": {"charge_before": 0, "captures": "electron", "zero_phonon_line_eV": 4.83, "relaxation_energy_eV": 0.78, "mean_phonon_energy_meV": 108, "huang_rhys_factor": 7.2, "classical_barrier_to_nonradiative_capture_eV": 5.3, "emission_peak_if_radiative_eV": 4.05, "emission_width_at_300_K_eV": 0.69}}, "structure": {"cell": {"a": 5.469, "b": 13.925, "c": 4.85}, "sites": [["Si", "8b", 0.0971, 0.2023, 0], ["C", "4a", 0, 0, 0.0489], ["N", "8b", 0.0286, 0.0856, 0.0551], ["N", "8b", 0.1257, 0.2281, 0.6543]], "relaxed_in": "r²SCAN", "starting_structure": "a calculated one from the Materials Project"}, "ground_state": {"method": "r²SCAN", "program": "our DFT code", "energy_above_hull_meV_per_atom": 85, "magnetic_order": "none"}, "notes_on_the_results": {"notes": ["VASP then relaxed the perfect cell and four of the defect's structures in DD-RSH-CAM, on the same lattice. The perfect cell's atoms moved by up to 0.06 Å, which gained 0.23 eV, and the defect's structures were given the same moves beforehand. The valence-band top is the perfect cell's highest level, moved by r²SCAN's step from its k-point to the true top. The gap of 7.46 eV is DD-RSH-CAM's by our DFT code on r²SCAN's structure, plus the 0.02 eV by which relaxing widened it at the cell's k-point. DD-RSH-CAM's share of exact exchange falls from 100% at short range to 30% at long range, which is the inverse of the crystal's electronic permittivity, and is half way between at 0.4 Å.", "With r²SCAN, VASP also relaxed the states that are stable or nearly so in a larger supercell, of 168 atoms whose images lie 13.9 Å apart, and corrected them likewise. That changed their energies by −0.01 eV at 0 and +0.04 eV at −1. DD-RSH-CAM wasn't run in that cell, and its energies at those charges are given the same changes.", "As the Fermi level rises through the gap, the defect's charge goes from +1 to 0, then −1. (+1/0) lies 0.69 eV above the valence-band top and 6.77 eV below the conduction-band bottom. (0/−1) lies 2.63 eV above the valence-band top and 4.83 eV below the conduction-band bottom.", "Counting from the valence-band top, the study from r²SCAN's energies, in HSE06's gap of 5.8 eV, has (0/−1) at 2.29 eV. That puts (0/−1) 3.48 eV below HSE06's conduction-band bottom. That study's energy at a charge of 0 isn't plain r²SCAN's, whose self-interaction tends to spread a carrier. The trapped hole's energy is taken from its orbital, as calculated in the same structure without that carrier.", "At a charge of −1, it has 2 N at 1.29 Å, where C had 2 N at 1.19 Å. At a charge of 0, with one unpaired electron and 76% of the atoms' spin on two N, it has 2 N at 1.30 Å, where C had 2 N at 1.19 Å. At a charge of +1, with two unpaired electrons and 73% of the atoms' spin on two N, it has 2 N at 1.30 Å, where C had 2 N at 1.19 Å.", "The defect's own relaxation in DD-RSH-CAM gained 0.33 eV at +1, 0.02 eV at 0 and 0.03 eV at −1. With self-interaction taken out, the study in r²SCAN traps a hole 2.29 eV from the valence-band top, at a charge of 0. Methods can differ by half an eV or more on such a carrier, even on one structure.", "At a charge of 0 the defect can capture an electron from the conduction-band bottom, which frees 4.83 eV. The atoms then move, by 1.0 amu^½ Å in mass-weighted distance, and give 0.78 eV to phonons, so the emission peaks at 4.05 eV. Of that relaxation, 0.28 eV is the correction for the cell's size, mostly for the ions' polarisation beyond it. The motion and its forces are only those within the cell. By the forces that set off that motion, the phonons' mean energy is 108 meV, and so the Huang–Rhys factor is 7.2. That makes the band 0.68 eV wide at half its height in the cold, and 0.69 eV at 300 K. The two states' parabolas cross 5.3 eV up, which is the classical barrier to capture without light. Any error in DD-RSH-CAM's gap passes into these energies. Stiff modes rule the phonons' mean energy, so the Huang–Rhys factor is a lower bound. This hybrid's light wasn't checked against measurement.", "No starting structure put a second hole into the first one's distortion, so a state with two may lie lower than any here, which would deepen its level or add one.", "The functionals r²SCAN, HSE06 and DD-RSH-CAM agree that this defect can turn negative (an acceptor level), but not on whether it can also turn positive (a donor level): in r²SCAN and HSE06 it is stable at a charge of 0 and −1; in DD-RSH-CAM at +1, 0 and −1. A level counts here however deep it is, and needn't dope the crystal. Further charges may be stable in each. The one level that can be compared is (0/−1): r²SCAN, HSE06 and DD-RSH-CAM put it 40%, 28% and 35% of the way up their gaps, and differ by 12% of the gap. These results aren't independent: each hybrid starts from r²SCAN's structures and spins and tries no other charge, and r²SCAN takes HSE06's band edges.", "Across a series of dopants on C's site in this crystal, r²SCAN, HSE06 and DD-RSH-CAM only partly agree on the trend of the levels that all three give as values. Among 9 dopants, 21 pairs of those levels have the same charges and lie at least 5% of the gap apart in some functional, and all three put 16 of these pairs in the same order. That leaves out any level that one of them doesn't settle, on which they may agree less. On whether a dopant can turn positive, negative, both or neither anywhere in the gap, they agree for 4 of the 6 whose stable charges all three give."]}, "run_times": {"this_property": ["Our DFT code, r²SCAN DFPT permittivity and Born charges with their ground state (14 atoms, 75 k-points, further k-points of its own for the field's response): 8 s on 16 vCPUs (AMD EPYC).", "Our DFT code, RPA@r²SCAN dielectric matrix at one q-point with its ground state (14 atoms, 6 k-points, 770 empty bands, 150 eV screening cutoff): 28 s on 16 vCPUs (AMD EPYC).", "Our DFT code, DD-RSH-CAM single point (14 atoms, 36 k-points): 24 s on 16 vCPUs (AMD EPYC).", "Our DFT code, DD-RSH-CAM's screened stand-in single point with band energies (14 atoms, 36 k-points, bands at 5 k-points): 42 s on 16 vCPUs (AMD EPYC).", "Our DFT code, r²SCAN single point (14 atoms, 75 k-points): 8 s on 4 vCPUs (AMD EPYC).", "Our DFT code, HSE06 single point with band energies (14 atoms, 36 k-points, bands at 5 k-points): 26 s on 16 vCPUs (AMD EPYC).", "Our DFT code, r²SCAN single point with band energies (14 atoms, 144 k-points, bands at 4 k-points): 12 s on 4 vCPUs (AMD EPYC).", "Our DFT code, r²SCAN DFPT Γ-point phonons, permittivity and Born charges with their ground state (14 atoms, 75 k-points, further k-points of its own for the field's response): 12 s on 16 vCPUs (AMD EPYC).", "pydefect, finite-size charge corrections, 20 runs: 2 to 4 s each on 4 vCPUs, summing to 54 s.", "Its runs, timed or not, include those on the perfect crystal, and the semilocal search for the defect's structures."]}}